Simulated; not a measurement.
{"material": "amorphous Ni₅₆B₂₃Mo₂₁", "nominal_atomic_percent": {"B": 23.0, "Mo": 21.0, "Ni": 56.0}, "how_its_cells_were_made": "The learned potential PET-MAD-S 1.6 cooled 6 melts of about 100 atoms (starting temperature 2900 to 3300 K) at 79 to 91 K/ps, with its pressure corrected to DFT's, to 45% of their starting temperature, and then to 300 K in a few ps. VASP, in r²SCAN at one k-point, without spin, then relaxed each glass's atoms and volume at 0 K. So fast a quench leaves more disorder than a real glass has, and the composition may really crystallise or unmix.", "cell": "Number 2 of 6. One cell's values scatter about the glass's.", "atoms_in_the_cell": {"B": 24, "Mo": 22, "Ni": 58}, "structure": {"method": "A learned potential's quench, relaxed in r²SCAN by VASP.", "cubic_cell_side_angstrom": 10.323, "positions_angstrom": {"B": [[8.47, 2.98, 4.65], [3.84, 4.03, 5.59], [4.41, 3.83, 9.71], [3.46, 0.89, 7.58], [9.09, 6.25, 2.53], [7.67, 1.71, 7.11], [10.04, 9.73, 0.96], [1.65, 2.0, 10.08], [0.03, 0.16, 7.92], [1.21, 5.25, 0.01], [3.27, 8.15, 7.67], [3.54, 1.82, 2.85], [7.41, 9.15, 10.06], [6.84, 2.45, 3.95], [0.21, 2.98, 2.57], [4.49, 7.93, 9.13], [6.38, 9.27, 6.79], [5.4, 8.88, 3.2], [7.54, 4.3, 0.37], [7.27, 4.96, 6.97], [1.69, 7.47, 7.6], [6.51, 7.7, 5.78], [2.25, 8.89, 0.12], [1.3, 9.24, 3.74]], "Mo": [[4.1, 8.56, 1.17], [0.57, 7.35, 0.73], [2.15, 8.18, 5.5], [2.18, 3.39, 3.9], [3.24, 5.52, 1.18], [10.23, 7.41, 4.08], [8.07, 3.37, 8.47], [2.89, 5.77, 4.41], [0.92, 5.31, 2.25], [5.64, 0.9, 2.62], [4.86, 3.86, 3.49], [9.95, 8.21, 7.28], [4.64, 1.76, 4.99], [3.14, 5.77, 7.09], [5.04, 6.53, 2.62], [0.47, 5.98, 6.19], [1.55, 3.68, 6.33], [7.26, 7.45, 3.64], [7.33, 4.82, 3.76], [0.09, 10.12, 5.53], [3.49, 9.87, 3.72], [5.59, 5.57, 5.59]], "Ni": [[6.09, 7.45, 10.11], [7.61, 9.92, 3.31], [8.67, 1.91, 2.93], [0.21, 1.32, 1.31], [8.91, 5.8, 7.89], [9.89, 1.63, 9.27], [4.09, 9.7, 6.48], [4.5, 2.76, 1.23], [7.46, 0.99, 9.17], [2.28, 1.23, 5.76], [8.22, 6.36, 5.71], [7.94, 1.08, 5.19], [4.63, 7.81, 4.8], [2.34, 7.53, 2.81], [6.13, 2.81, 9.85], [9.05, 4.05, 6.24], [8.2, 10.13, 7.31], [2.65, 7.24, 9.52], [8.8, 8.24, 1.65], [4.53, 5.81, 9.19], [6.95, 5.5, 9.15], [1.5, 9.49, 1.79], [9.85, 9.95, 3.06], [9.71, 1.84, 6.93], [6.52, 8.86, 1.54], [3.66, 1.89, 9.42], [3.74, 2.81, 7.18], [0.15, 3.89, 8.29], [0.73, 6.18, 8.72], [5.62, 4.82, 0.82], [5.95, 9.83, 4.97], [2.49, 4.09, 9.23], [1.56, 1.06, 3.32], [6.76, 3.14, 5.91], [5.96, 9.36, 8.7], [8.18, 0.25, 1.06], [2.25, 2.98, 1.46], [9.87, 4.67, 4.17], [8.44, 2.51, 0.46], [1.22, 0.02, 9.81], [9.3, 5.25, 10.18], [5.52, 0.53, 0.21], [5.07, 7.53, 7.25], [1.63, 1.74, 8.07], [8.59, 7.41, 9.69], [7.49, 6.15, 1.35], [3.21, 0.68, 1.18], [9.28, 9.59, 9.45], [0.02, 2.28, 4.68], [3.58, 9.73, 9.12], [7.44, 7.72, 7.63], [8.96, 4.22, 1.98], [6.78, 3.07, 1.96], [1.83, 9.67, 7.5], [0.35, 3.47, 0.34], [5.54, 4.12, 7.81], [8.29, 8.81, 5.39], [5.8, 1.04, 7.22]]}}, "density": {"method": "The volume that VASP's r²SCAN gave after the learned potential's quench.", "known_error": "Against 31 measured amorphous metals it was 3% high on average, and its root-mean-square error in a change was 9%.", "g_per_cm3": 8.72}, "resistivity": {"method": "Calculated by the Kubo–Greenwood formula, in r²SCAN without spin, by our plane-wave PAW DFT code, at 500 eV on a shifted 3×3×3 mesh. The formula's delta function is broadened to a half-width of 0.1 eV at 1/e of its height. The conductivity is averaged over the axes. The structure is VASP's relaxed one, with no thermal motion, so the temperature enters only by the Fermi function. Spin–orbit coupling, localisation beyond the cell, and a real sample's impurities, voids and surfaces are left out.", "known_error": "It narrowly missed our bar on 93 measured amorphous metals with under 40% of Mn, Fe and Co. It was about 10% low on average, and the root-mean-square error of the logarithm was 26% (32% among films), against 53% for one constant. By a split made afterwards, the 71 that are based on transition metals give 21% against 28%, with 83% of clearly different pairs in the right order, where our bar is 85%. All ten that measure over 300 µΩ cm came out at 0.4 to 0.7 of that. Only one of the 93 held nitrogen, and none was a boride or phosphide of an early transition metal.", "at_300_k_microohm_cm": 128.0, "at_other_broadenings_microohm_cm": {"0.05 eV": 133.0, "0.2 eV": 127.0, "0.4 eV": 127.0}, "notes_on_the_results": {"cautions": ["Among the checked alloys that were calculated at 100 to 200 µΩ cm, one constant did as well as this method (22%), so a small difference from another such alloy may not be real."]}}, "density_of_states": {"method": "Our sums over the same levels, in r²SCAN without spin, by our plane-wave PAW DFT code, each broadened by exp(−x²/s²) with s = 0.15 eV, and counting both spins.", "known_error": "It wasn't checked against measurements. A measured Sommerfeld coefficient is larger than the bare one, by the electrons' coupling to vibrations and spins.", "at_the_fermi_level_per_ev_and_atom": 0.71}, "run_times": ["r²SCAN ground state and Kubo–Greenwood sums in our DFT code (104 atoms): 172 s on 16 vCPUs (AMD EPYC)."]}